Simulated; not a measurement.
{"formula": "TbGa6", "space_group": "P4/nbm", "property": "phonon spectrum", "method": {"name": "harmonic phonons by finite displacements in r²SCAN", "program": "Our DFT code for the forces and phonopy 4.13 for the interpolation, with our own scripts for the force constants and sums", "known_error": "In our tests of r²SCAN, 11 of 136 crystals with a measured structure had an imaginary mode, and in 7 crystals whose lowest mode was at 20i to 73i cm⁻¹, VASP's lay within 9 cm⁻¹ of it."}, "notes": ["The force constants are from frozen waves at 6 distinct wavevectors, on a superlattice that is at least 11 Å across. The softest waves were calculated again with more k-points.", "The electrons are smeared by 0.15 eV, which weakens any anomaly that comes from the Fermi surface.", "The zone's boundary is listed only where a wave doubles the cell.", "In a metal an imaginary mode can depend on the functional: in our test on a compound without moments, one of about 70i cm⁻¹ in r²SCAN was a real 75 in PBEsol.", "The k-points can move a metal's low modes far: in our tests a denser mesh raised one by half in one metal, and made a large imaginary one real in another.", "The dispersion's lines are in the reciprocal axes of the conventional cell, and run from Γ up to the wave that doubles the primitive cell. A point with * is interpolated, which is least sure for the lowest branches, and can make a real mode imaginary.", "A negative frequency is an imaginary one.", "Our tests of these vibrations against measurement had no crystal with a partly filled 4f shell in the core.", "The remaining notes are on the crystal's structure and ground state.", "Tb is calculated as trivalent, with its 4f electrons held in the core, so their moment and levels are left out. Its PAW file is pslibrary's, regenerated with an added f projector that was set by agreement with VASP."], "caution": "Some of these results are doubtful; see the notes after them.", "values": {"has_imaginary_modes": true, "most_imaginary_frequency_cm-1": -24, "most_imaginary_at": "Γ", "highest_frequency_cm-1": 266, "optical_frequencies_at_gamma_cm-1": [-24, -23, -23, 45, 45, 54, 65, 65, 67, 81, 94, 94, 96, 100, 100, 100, 107, 107, 121, 125, 127, 127, 143, 157, 157, 175, 175, 181, 193, 197, 197, 198, 198, 225, 234, 239, 239, 265, 266], "frequencies_at_zone_boundary_cm-1": {"Z": [-12, -12, 19, 30, 30, 38, 51, 51, 63, 63, 65, 74, 81, 93, 93, 94, 98, 98, 103, 103, 103, 117, 126, 127, 140, 140, 147, 159, 159, 180, 180, 198, 198, 199, 199, 201, 233, 239, 239, 248, 257, 262], "R": [17, 17, 40, 40, 51, 51, 65, 65, 71, 71, 78, 78, 83, 83, 92, 92, 96, 96, 103, 103, 110, 110, 129, 129, 129, 129, 147, 147, 184, 184, 191, 191, 192, 192, 200, 200, 235, 235, 244, 244, 259, 259], "X": [19, 19, 36, 36, 48, 48, 63, 63, 76, 76, 76, 76, 86, 86, 88, 88, 103, 103, 108, 108, 111, 111, 113, 113, 126, 126, 175, 175, 178, 178, 186, 186, 188, 188, 198, 198, 236, 236, 239, 239, 262, 262], "A": [33, 33, 51, 51, 59, 59, 66, 66, 68, 68, 78, 78, 78, 78, 82, 82, 94, 94, 98, 98, 111, 111, 128, 128, 150, 150, 165, 165, 185, 185, 188, 188, 194, 194, 196, 196, 239, 239, 241, 241, 259, 259], "M": [40, 40, 59, 59, 63, 63, 65, 65, 73, 73, 78, 78, 82, 82, 84, 84, 100, 100, 100, 100, 107, 107, 128, 128, 143, 143, 156, 156, 181, 181, 194, 194, 195, 195, 198, 198, 236, 236, 243, 243, 260, 260]}, "dispersion_cm-1": {"(ζ, 0, 0)": {"ζ = 0": [-24, -23, -23, 0, 0, 0, 45, 45, 54, 65, 65, 67, 81, 94, 94, 96, 100, 100, 100, 107, 107, 121, 125, 127, 127, 143, 157, 157, 175, 175, 181, 193, 197, 197, 198, 198, 225, 234, 239, 239, 265, 266], "ζ = 1/4*": [-14, 9, 22, 26, 35, 44, 45, 55, 68, 68, 71, 72, 80, 88, 90, 93, 99, 101, 104, 106, 109, 117, 118, 126, 126, 134, 165, 169, 174, 178, 179, 190, 194, 195, 196, 199, 232, 235, 239, 240, 264, 264], "ζ = 1/2": [19, 19, 36, 36, 48, 48, 63, 63, 76, 76, 76, 76, 86, 86, 88, 88, 103, 103, 108, 108, 111, 111, 113, 113, 126, 126, 175, 175, 178, 178, 186, 186, 188, 188, 198, 198, 236, 236, 239, 239, 262, 262]}, "(ζ, ζ, 0)": {"ζ = 0": [-24, -23, -23, 0, 0, 0, 45, 45, 54, 65, 65, 67, 81, 94, 94, 96, 100, 100, 100, 107, 107, 121, 125, 127, 127, 143, 157, 157, 175, 175, 181, 193, 197, 197, 198, 198, 225, 234, 239, 239, 265, 266], "ζ = 1/4*": [19, 34, 35, 37, 44, 49, 56, 61, 65, 69, 78, 79, 81, 89, 90, 93, 94, 101, 103, 107, 108, 111, 115, 126, 126, 141, 158, 178, 178, 181, 181, 182, 196, 196, 198, 198, 233, 237, 239, 241, 262, 263], "ζ = 1/2": [40, 40, 59, 59, 63, 63, 65, 65, 73, 73, 78, 78, 82, 82, 84, 84, 100, 100, 100, 100, 107, 107, 128, 128, 143, 143, 156, 156, 181, 181, 194, 194, 195, 195, 198, 198, 236, 236, 243, 243, 260, 260]}, "(0, 0, ζ)": {"ζ = 0": [-24, -23, -23, 0, 0, 0, 45, 45, 54, 65, 65, 67, 81, 94, 94, 96, 100, 100, 100, 107, 107, 121, 125, 127, 127, 143, 157, 157, 175, 175, 181, 193, 197, 197, 198, 198, 225, 234, 239, 239, 265, 266], "ζ = 1/4*": [-20, -20, -13, 27, 27, 44, 44, 44, 60, 65, 65, 66, 77, 87, 94, 94, 100, 100, 102, 105, 105, 120, 126, 127, 134, 145, 158, 158, 163, 178, 178, 197, 197, 197, 199, 199, 233, 236, 239, 239, 263, 263], "ζ = 1/2": [-12, -12, 19, 30, 30, 38, 51, 51, 63, 63, 65, 74, 81, 93, 93, 94, 98, 98, 103, 103, 103, 117, 126, 127, 140, 140, 147, 159, 159, 180, 180, 198, 198, 199, 199, 201, 233, 239, 239, 248, 257, 262]}}, "density_of_states": {"bin_width_cm-1": 20, "percent_of_modes": [2, 5, 9, 13, 14, 10, 7, 4, 5, 16, 0, 6, 5, 3], "percent_imaginary": 0.8}, "mean_frequency_cm-1": null, "zero_point_energy_meV_per_atom": null, "vibrational_entropy_J_per_K_mol_atoms": null, "isochoric_heat_capacity_J_per_K_mol_atoms": null}, "structure": {"origin_choice": 2, "cell": {"a": 5.93, "c": 7.512}, "sites": [["Tb", "2c", 0.75, 0.25, 0], ["Ga", "4g", 0.25, 0.25, 0.1611], ["Ga", "8m", 0.0614, 0.9386, 0.349]], "relaxed_in": "r²SCAN", "starting_structure": "a calculated one from the Materials Project"}, "ground_state": {"method": "r²SCAN", "program": "our DFT code", "energy_above_hull_meV_per_atom": 0, "magnetic_order_without_4f_moments": "none"}, "notes_on_the_results": {"notes": ["There are imaginary modes at 2 of the 6 wavevectors that were calculated. The lowest calculated mode is 24i cm⁻¹ at Γ. It has 98% of its kinetic energy on Ga, and moves the atoms mostly perpendicular to c. Ga moves furthest. So the crystal, as calculated, would probably distort at 0 K, unless zero-point motion prevents it. Heat can make such a structure stable, which harmonic phonons can't show.", "The sums over the modes don't count as values, since they need every mode to be real. With every imaginary mode, which is 0.8% of all, taken as a real one of the same size, the sums over the zone give a mean frequency of 129 cm⁻¹, a zero-point energy of 24.0 meV per atom, and at 298 K an entropy of 41.9 and a heat capacity of 23.9 J/(K·mol of atoms). The lowest gap in the spectrum runs from 201 to 225 cm⁻¹."]}, "run_times": {"this_property": ["Our DFT code, r²SCAN single point (14 atoms, 432 k-points): 51 s on 4 vCPUs (Intel Xeon).", "Our DFT code, r²SCAN single point, 57 runs: from 15 s (14 atoms, 768 k-points) to 12 min (28 atoms, 384 k-points) on 16 vCPUs, summing to 3.7 h.", "phonopy, phonon spectrum and thermal properties from given force constants (14 atoms): 2 s on 4 vCPUs (AMD EPYC).", "phonopy, phonon density of states from given force constants (14 atoms): 2 s on 4 vCPUs (AMD EPYC).", "phonopy, phonon dispersion from given force constants (14 atoms): 2 s on 4 vCPUs (AMD EPYC).", "Together these used 59 vCPU-hours."]}}